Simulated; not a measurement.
{"formula": "AgGaSn3", "space_group": "C2/m", "property": "relaxed structure and formation energy", "method": {"name": "r²SCAN", "program": "dft", "known_error": "On alloys and other crystals with few anions or none in our tests, it missed measured formation enthalpies by 0.05 eV per atom and volumes by 1.5% on average. Its competing phases and elements may have used any of our builds. Put on one zero, their energies agreed within 0.13 meV per atom in nine of ten, but about one magnetic run in fifty ended in another state."}, "notes": ["The values with spin–orbit coupling rest on a further run, with no atom moved. All the others leave it out.", "The hull is built from a list of measured and predicted phases of these elements, in the same method. Most of those were relaxed by a learned potential and then loosely by DFT, which in a few left the potential's cell as it was.", "In our tests the cohesive energies of 22 transition metals missed by 0.4 eV per atom on average, and a compound carries its elements' errors in proportion.", "The states at the Fermi level are averaged over about 0.1 eV.", "A label such as Sn1 counts that element's sites, in the structure's order.", "The formation energy is relative to fcc Ag, α-Ga and grey Sn.", "Our list of phases has no other structure of this formula, so none was compared.", "r²SCAN puts grey tin, the reference for Sn, about 0.1 eV per atom too far below white tin, the metal (against the real difference in Mehl et al., arXiv:2010.07168). So a metal's formation energy can be about 0.1 eV too high for each Sn atom, as our fit to measured intermetallics also finds, with a wide scatter. That changes its energy above the hull only where elemental Sn is a competing phase."], "values": {"formation_energy_eV_per_atom": 0.175, "energy_above_hull_meV_per_atom": 179, "cohesive_energy_eV_per_atom": 2.92, "band_gap_eV": 0.0, "states_at_fermi_level_per_eV_per_atom": 0.35, "unenhanced_sommerfeld_coefficient_mJ_per_K2_per_mol_of_atoms": 0.83, "density_g_per_cm3": 6.92, "volume_Å3_per_atom": 25.6, "magnetic_order": "none", "formation_energy_with_spin_orbit_eV_per_atom": 0.177, "band_gap_with_spin_orbit_eV": 0.0, "states_at_fermi_level_with_spin_orbit_per_eV_per_atom": 0.35, "dimensions_of_bonding": 3, "is_polar": false, "nearest_neighbours_Å": {"Ag–Ga": 2.67, "Ag–Sn": 2.87, "Ga–Sn": 2.88}, "neighbours": {"Ag": "2 Ga at 2.67 and 2.73 Å and 6 Sn at 2.87 to 3.13 Å", "Ga": "2 Ag at 2.67 and 2.73 Å, 1 Ga at 2.86 Å and 5 Sn (2 at 2.88, 1 at 2.95 and 2 at 3.33 Å)", "Sn1": "2 Ag at 2.87 and 2.92 Å, 1 Ga at 2.95 Å and 3 Sn (2 at 2.96 and 1 at 3.61 Å)", "Sn2": "2 Ga at 2.88 and 3.33 Å, 2 Ag at 2.91 and 3.13 Å and 3 Sn (1 at 2.96, 1 at 3.02 and 1 at 3.17 Å)"}, "lowest_mixture_of_other_formulas": [{"formula": "Sn", "share_of_atoms": 0.6}, {"formula": "Ag3Ga", "space_group": "R3", "share_of_atoms": 0.267, "formation_energy_eV_per_atom": -0.014, "structure_is_by_analogy": true}, {"formula": "Ga", "share_of_atoms": 0.133}], "energy_above_that_mixture_meV_per_atom": 179}, "structure": {"cell": {"a": 9.748, "b": 9.54, "c": 6.632, "beta": 123.88}, "sites": [["Ag", "4i", 0.2213, 0, 0.3341], ["Ga", "4i", 0.4636, 0, 0.2592], ["Sn", "4i", 0.1201, 0, 0.8279], ["Sn", "8j", 0.1723, 0.2992, 0.2284]], "relaxed_in": "r²SCAN", "before_relaxation": {"source": "a calculated one from the Alexandria database", "space_group": "C2/m", "cell": {"a": 10.582, "b": 9.054, "c": 6.542, "beta": 124.63}, "sites": [["Ag", "4i", 0.2448, 0, 0.3746], ["Ga", "4i", 0.453, 0, 0.2465], ["Sn", "4i", 0.086, 0, 0.8194], ["Sn", "8j", 0.1765, 0.3003, 0.1977]]}}, "notes_on_the_results": {"notes": ["DFT reaches this structure both by itself and after a learned potential has taken the relaxation's first steps. No distortion of lower symmetry was looked for, except any that an order of spins or orbitals brings, so the crystal may be unstable against one.", "No moments survive from a start with parallel spins."]}, "run_times": {"relaxation_and_ground_state": ["The learned potential PET-MAD, first guess at the structure, which DFT may not use (10 atoms): 13 s on 4 vCPUs (AMD EPYC).", "r²SCAN single point, 3 runs (10 atoms): from 6 s (36 k-points, spin-polarised) to 7 s (144 k-points, light settings) on 4 vCPUs (AMD EPYC), summing to 20 s.", "r²SCAN single point, 2 runs (10 atoms): 7 s (360 k-points) and 7 s (144 k-points, spin-polarised, light settings) on 16 vCPUs (AMD EPYC).", "r²SCAN relaxation, 4 runs (10 atoms): from 8 s (60 k-points, 5 steps) to 23 s (144 k-points, 9 steps) on 16 vCPUs, summing to 68 s.", "r²SCAN single point with band energies (10 atoms, 160 k-points, bands at 227 k-points): 17 s on 16 vCPUs (Intel Xeon).", "r²SCAN single point with density of states (10 atoms, 75 k-points, 600-point k-mesh for the density of states): 11 s on 16 vCPUs (Intel Xeon).", "r²SCAN+SOC single point with density of states (10 atoms, 75 k-points, 600-point k-mesh for the density of states): 62 s on 16 vCPUs (Intel Xeon).", "Together these used 48 vCPU-minutes."]}}